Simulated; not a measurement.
{"formula": "ZrCr2", "space_group": "Cmcm", "property": "surface energy and work function", "of": {"face": "(0 1 0)", "termination": "Cr, with 2 Zr at 0.11 Å beneath it as cut"}, "method": {"name": "r²SCAN on a slab", "program": "dft", "known_error": "In our r²SCAN tests on four faces of Fe and Ni, work functions were 0.25 to 1.0 eV too low, and Fe's mean surface energy matched measurement; other magnets' are untested."}, "notes": ["The slab was started in the crystal's magnetic order, and no other was tried at the face.", "The surface stress is rough: in our test on one face of a metal, it went from 0.8 to 1.9 N/m with the mesh and the thickness.", "The moments are sizes, for each element's outermost atoms, however deep those lie. Each is within a sphere whose radius is about 0.4 of its atom's shortest bond, so a change in that bond at the face changes the value by that alone.", "The cut breaks 34.5 Zr–Cr (2.91 to 3.04 Å), 8.6 Cr–Cr (2.49 Å) and 8.6 Zr–Zr (3.23 Å) bonds per nm², for the two new faces together.", "The slab is bare and stoichiometric. A learned potential (PET-OMat) chose its cut and starting positions, from which r²SCAN relaxed it. A reconstruction may have been missed, and no other thickness was tried.", "The remaining notes are on the crystal's structure and ground state.", "A real form can lie above another if it is made at high pressure or temperature. DFT can also misrank two forms, as r²SCAN puts rutile above anatase, and hcp Co above bcc.", "r²SCAN puts the magnetic metals Cr, Fe and Co too low in energy beside many of their compounds, so one that has been made can seem unstable, most of all where that element is among its competing phases.", "r²SCAN can give a metal moments that are too large, or that the real one lacks, and can choose the wrong order.", "r²SCAN's large moments on Cr made several metals' volumes over 5% too large in our tests."], "caution": "The crystal's structure or ground state is in some doubt; see the notes after the results.", "structure": {"cell": {"a": 5.4, "b": 8.618, "c": 8.578}, "sites": [["Zr", "8f", 0, 0.3322, 0.0627], ["Cr", "4a", 0, 0, 0], ["Cr", "4c", 0, 0.8193, 0.25], ["Cr", "8g", 0.2493, 0.077, 0.25]], "relaxed_in": "r²SCAN", "starting_structure": "a measured one from the Crystallography Open Database", "slab": {"atoms": 36, "thickness_A": 12.9, "surface_cell": {"a": 5.4, "b": 8.58, "gamma": 90.0}}}, "values": {"surface_energy_J_per_m2": 1.9, "work_function_eV": 3.7, "tensile_surface_stress_averaged_over_directions_N_per_m": 0.5, "outer_atoms_move_out_from_slab_middle_A": {"Cr": 0.09}, "moment_within_spheres_of_topmost_atoms_μB": {"Cr": 3.46}, "their_moment_within_spheres_in_the_crystal_μB": {"Cr": 2.46}}, "ground_state": {"method": "r²SCAN", "program": "dft", "energy_above_hull_meV_per_atom": 135, "magnetic_order": "ferrimagnetic"}, "notes_on_the_results": {"notes": ["The remaining notes are on the crystal's structure and ground state.", "Its volume ends 7% larger than in the measured structure from which it began, which is beyond the usual error.", "The crystal's relaxation began in space group P6_3/mmc with 12 atoms in the primitive cell, and didn't keep that symmetry.", "Another structure of this formula, one from the Materials Project in space group I4_1/amd, lies 16 meV per atom below the crystal.", "A non-collinear magnetic order, of which none was calculated, is likely to be lower."]}, "run_times": {"this_property": ["The learned potential PET-OMat, first guess at the structure, which DFT may not use (12 atoms): 6 s on 4 vCPUs (AMD EPYC).", "The learned potential PET-OMat, screening and relaxations of candidate slabs, 3 runs (at most 96 atoms): from 69 s (1 face) to 4.6 min (13 faces) on 16 vCPUs, summing to 7.2 min.", "r²SCAN relaxation in a fixed cell, 4 runs (spin-polarised, cell with vacuum): from 80 s (36 atoms, 35 k-points, 6 steps) to 3.8 min (48 atoms, 35 k-points, 8 steps) on 16 vCPUs (AMD EPYC), summing to 9.6 min.", "r²SCAN single point, 8 runs (spin-polarised): from 36 s (12 atoms, 968 k-points) to 2.5 min (48 atoms, 77 k-points, cell with vacuum) on 16 vCPUs (AMD EPYC), summing to 13 min.", "Together these used 7.9 vCPU-hours.", "These runs were for 4 cuts of its faces together."]}}